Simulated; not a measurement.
{"formula": "GaO", "space_group": "Immm", "property": "dielectric response", "method": {"name": "r²SCAN perturbation theory, at 0 K", "program": "dft", "known_error": "In our tests against measurements, in r²SCAN, electronic permittivities of main-group and closed-shell compounds were typically 4% too high (65 crystals), and static ones under 20 were 4% off (85, mostly measured at room temperature)."}, "notes": ["The indices and the reflectance, at normal incidence, hold well below the gap and above the vibrations, and the polarisability is by Clausius and Mossotti's relation. A single permittivity is a mean over directions, and the single index and the reflectance follow from the mean electronic permittivity. The principal indices are listed lowest first, and the birefringence is their spread.", "Tensors have x along a and y in the plane of a and b, and a Born tensor is that of the atom at its site's listed position, with a row for each direction of the field.", "The listed frequencies are harmonic, at Γ and transverse, with each degenerate set given once. Stability away from Γ wasn't calculated.", "The remaining notes are on the crystal's structure and ground state.", "The crystal lies 73 meV per atom above another structure of this formula, one from our own calculations in space group Pbca.", "The gap in r²SCAN is typically 20 to 30% too narrow, by our tests."], "caution": "Some of these results are doubtful; see the notes after them.", "values": {"static_permittivity": 15.2, "electronic_permittivity": 4.47, "ionic_permittivity": 10.7, "refractive_index": 2.12, "principal_refractive_indices": [2.06, 2.068, 2.214], "birefringence": 0.154, "reflectance_below_the_gap": 0.128, "electronic_polarisability_Å3_per_formula_unit": 3.43, "static_permittivity_tensor": [[8.44, 0, 0], [0, 28.4, 0], [0, 0, 8.83]], "electronic_permittivity_tensor": [[4.28, 0, 0], [0, 4.24, 0], [0, 0, 4.9]], "born_charges_e": [{"site": "Ga", "mean": 2.45, "tensor": [[2.38, 0, 0], [0, 2.76, 0], [0, 0, 2.22]]}, {"site": "O", "mean": -2.45, "tensor": [[-2.38, 0, 0], [0, -2.76, 0], [0, 0, -2.22]]}], "infrared_active_frequencies_cm-1": [211, 421, 439], "permittivity_that_each_adds": [8.04, 1.31, 1.39], "other_optical_frequencies_cm-1": [154, 194, 311, 397, 580, 584], "highest_polar_longitudinal_frequency_cm-1": 616}, "structure": {"cell": {"a": 3.29, "b": 3.954, "c": 8.229}, "sites": [["Ga", "4i", 0, 0, 0.1472], ["O", "4j", 0.5, 0, 0.2734]], "relaxed_in": "r²SCAN", "starting_structure": "a calculated one from the Alexandria database"}, "ground_state": {"method": "r²SCAN", "program": "dft", "energy_above_hull_meV_per_atom": 73, "magnetic_order": "none"}, "notes_on_the_results": {"notes": ["The k-mesh may be coarse for the vibrations. It wasn't refined further, since a small error in their forces would change the static permittivity by under 4%.", "Of the 10.7 that the ions add to the mean permittivity, 8.04 comes from the vibration at 211 cm⁻¹ (kinetic energy 81% O and 19% Ga), 1.39 from that at 439 cm⁻¹ (81% O and 19% Ga) and 1.31 from that at 421 cm⁻¹ (81% O and 19% Ga). The polar vibrations' mean frequency, weighted by what each adds and taken over inverse squares, is 235 cm⁻¹.", "The lowest optical vibration's kinetic energy is 100% Ga, and the highest one's 100% O.", "The structure's symmetry forbids piezoelectricity."]}, "run_times": {"this_property": ["r²SCAN DFPT Γ-point phonons, permittivity and Born charges with their ground state (4 atoms, 256 k-points, further k-points of its own for the field's response): 38 s on 4 vCPUs (AMD EPYC)."]}}